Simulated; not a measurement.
{"formula": "TmVO4", "space_group": "I4_1/amd", "property": "electronic permittivity and Born charges", "method": {"name": "HSE06 perturbation theory, with the ions held, on the structure from r²SCAN", "program": "our DFT code", "known_error": "In our tests of HSE06 on 19 crystals without moments, the electronic permittivity was typically 2% from the measured one, and at worst 35% too low, but no tested crystal had 4f in the core."}, "notes": ["The indices and the reflectance, at normal incidence, hold well below the gap and above the vibrations, and the polarisability is by Clausius and Mossotti's relation. A single permittivity is a mean over directions, and the single index and the reflectance follow from the mean electronic permittivity. The principal indices are listed lowest first, and the birefringence is their spread.", "Tensors have x along a and y in the plane of a and b, and a Born tensor is that of the atom at its site's listed position, with a row for each direction of the field.", "The structure's stability wasn't tested in HSE06.", "The remaining notes are on the crystal's structure and ground state.", "Tm is calculated as trivalent, with its 4f electrons held in the core, so their moment and levels are left out. Its PAW file is pslibrary's, regenerated with an added f projector that was set by agreement with VASP.", "Tm's empty 4f level may really lie below the conduction band, and narrow the gap.", "The gap in r²SCAN is usually too narrow, unless a real 4f level lies inside it."], "values": {"electronic_permittivity": 3.83, "refractive_index": 1.96, "principal_refractive_indices": [1.896, 1.896, 2.07], "birefringence": 0.174, "reflectance_below_the_gap": 0.105, "electronic_polarisability_Å3_per_formula_unit": 8.88, "electronic_permittivity_tensor": [[3.6, 0, 0], [0, 3.6, 0], [0, 0, 4.29]], "born_charges_e": [{"site": "Tm", "mean": 4.35, "tensor": [[4.15, 0, 0], [0, 4.15, 0], [0, 0, 4.77]]}, {"site": "V", "mean": 3.98, "tensor": [[3.54, 0, 0], [0, 3.54, 0], [0, 0, 4.86]]}, {"site": "O", "mean": -2.08, "tensor": [[-0.84, 0, 0], [0, -3.01, -1.21], [0, -1.17, -2.41]]}]}, "structure": {"origin_choice": 2, "cell": {"a": 7.026, "c": 6.214}, "sites": [["Tm", "4a", 0, 0.75, 0.125], ["V", "4b", 0, 0.25, 0.375], ["O", "16h", 0, 0.0639, 0.199]], "relaxed_in": "r²SCAN", "starting_structure": "a calculated one from the Materials Project"}, "ground_state": {"method": "r²SCAN", "program": "our DFT code", "energy_above_hull_meV_per_atom": 0, "magnetic_order_without_4f_moments": "none"}, "run_times": {"this_property": ["Our DFT code, HSE06 single point (12 atoms, 3×3×3 k-mesh): 29 s on 16 vCPUs (Intel Xeon).", "Our DFT code, HSE06 DFPT permittivity and Born charges with their ground state (12 atoms, 3×3×3 k-mesh): 89 s on 16 vCPUs (Intel Xeon).", "Together these used 31 vCPU-minutes."]}}